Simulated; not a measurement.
{"formula": "Zr6IrSn", "space_group": "Pm-3", "property": "relaxed structure and formation energy", "method": {"name": "r²SCAN", "program": "dft", "known_error": "On alloys and other crystals with few anions or none in our tests, it missed measured formation enthalpies by 0.05 eV per atom and volumes by 1.5% on average. Its competing phases and elements may have used any of our builds. Put on one zero, their energies agreed within 0.13 meV per atom in nine of ten, but about one magnetic run in fifty ended in another state."}, "notes": ["A learned potential took the relaxation's first steps, and DFT finished it. No distortion of lower symmetry was looked for, except any that an order of spins or orbitals brings, so the crystal may be unstable against one.", "The values with spin–orbit coupling rest on a further run, with no atom moved and the spins started along c. All the others leave it out.", "The hull is built from a list of measured and predicted phases of these elements, in the same method. Most of those were relaxed by a learned potential and then loosely by DFT, which in a few left the potential's cell as it was.", "In our tests the cohesive energies of 22 transition metals missed by 0.4 eV per atom on average, and a compound carries its elements' errors in proportion.", "The states at the Fermi level are averaged over about 0.1 eV.", "The formation energy is relative to ω-Zr (lower in r²SCAN than its usual form), fcc Ir and grey Sn.", "Our list of phases has no other structure of this formula, so none was compared.", "r²SCAN puts grey tin, the reference for Sn, about 0.1 eV per atom too far below white tin, the metal (against the real difference in Mehl et al., arXiv:2010.07168). So a metal's formation energy can be about 0.1 eV too high for each Sn atom, as our fit to measured intermetallics also finds, with a wide scatter. That changes its energy above the hull only where elemental Sn is a competing phase."], "caution": "Some of these results are doubtful; see the notes after them.", "values": {"formation_energy_eV_per_atom": -0.424, "energy_above_hull_meV_per_atom": 74, "cohesive_energy_eV_per_atom": 5.99, "band_gap_eV": 0.0, "states_at_fermi_level_per_eV_per_atom": 1.23, "unenhanced_sommerfeld_coefficient_mJ_per_K2_per_mol_of_atoms": 2.91, "density_g_per_cm3": 8.51, "volume_Å3_per_atom": 20.94, "magnetic_order": "ferromagnetic", "kind_of_order_is_decided_in_this_method": false, "net_moment_μB_per_formula_unit": 0.46, "formation_energy_with_spin_orbit_eV_per_atom": -0.428, "band_gap_with_spin_orbit_eV": 0.0, "dimensions_of_bonding": 3, "is_polar": false, "nearest_neighbours_Å": {"Zr–Zr": 2.64, "Zr–Ir": 3.06, "Zr–Sn": 3.11}, "neighbours": {"Zr": "10 Zr (1 at 2.64, 1 at 2.87 and 8 at 3.38 Å), 2 Ir at 3.06 Å and 2 Sn at 3.11 Å", "Ir": "12 Zr at 3.06 Å [distorted icosahedron]", "Sn": "12 Zr at 3.11 Å [icosahedron]"}, "lowest_mixture_of_other_formulas": [{"formula": "Zr2Ir", "space_group": "Pnma", "share_of_atoms": 0.375, "formation_energy_eV_per_atom": -0.765, "structure_is_from": "Alexandria"}, {"formula": "Zr5Sn3", "space_group": "P6_3/mcm", "share_of_atoms": 0.333, "formation_energy_eV_per_atom": -0.633, "structure_is_from": "the Materials Project"}, {"formula": "Zr", "share_of_atoms": 0.292}], "energy_above_that_mixture_meV_per_atom": 74}, "structure": {"cell": {"a": 5.512}, "sites": [["Zr", "6f", 0.2393, 0, 0.5], ["Ir", "1a", 0, 0, 0], ["Sn", "1b", 0.5, 0.5, 0.5]], "relaxed_in": "r²SCAN", "before_relaxation": {"source": "a calculated one from the Alexandria database", "space_group": "Pm-3", "cell": {"a": 5.522}, "sites": [["Zr", "6f", 0.242, 0, 0.5], ["Ir", "1a", 0, 0, 0], ["Sn", "1b", 0.5, 0.5, 0.5]]}}, "notes_on_the_results": {"notes": ["The magnetic order is undecided, since the lowest states are too close to rank with confidence. DFT often gives a metal weak moments that the real one lacks, so this one's may not be real.", "Its states at the Fermi level have no value with spin–orbit coupling, since the ground state and the further runs with it and without it don't all have the same net moment, which may or may not be the coupling's doing."]}, "run_times": {"relaxation_and_ground_state": ["The learned potential PET-MAD, first guess at the structure, which DFT may not use (8 atoms): 11 s on 4 vCPUs (Intel Xeon).", "r²SCAN single point, 8 runs (8 atoms): from 7 s (250 k-points, light settings) to 32 s (250 k-points, spin-polarised, light settings) on 4 vCPUs, summing to 2.0 min.", "r²SCAN single point, 2 runs (16 atoms, 5×5×5 k-mesh, spin-polarised, light settings): 10 s each on 16 vCPUs (AMD EPYC).", "r²SCAN relaxation (8 atoms, 250 k-points, spin-polarised, 5 steps): 15 s on 16 vCPUs (Intel Xeon).", "r²SCAN single point with band energies (8 atoms, 9×9×9 k-mesh, bands at 98 k-points, spin-polarised): 14 s on 16 vCPUs (AMD EPYC).", "r²SCAN single point with density of states, 2 runs (8 atoms, 108 k-points, 864-point k-mesh for the density of states, spin-polarised): 23 to 25 s each on 4 vCPUs (AMD EPYC).", "r²SCAN+SOC single point with density of states (8 atoms, 108 k-points, 864-point k-mesh for the density of states): 52 s on 16 vCPUs (AMD EPYC).", "Together these used 39 vCPU-minutes."]}}